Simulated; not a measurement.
{"formula": "PbIBr", "space_group": "Pnma", "property": "point defect", "of": {"defect": "Pb vacancy"}, "method": {"name": "r²SCAN+rVV10 supercell at one k-point, searched from several starting structures in PBEsol, corrected for its size, and set against HSE06's band edges", "program": "VASP 6.6.1, with our DFT code for the band edges and the permittivity, and pydefect 0.10.1 for the correction", "known_error": "This sort of defect wasn't checked systematically, but donors' levels deeper than 0.1 eV were 0.4 eV from measured ones on average, and anion vacancies' 0.6 eV; formation energies were 0.5 eV off for Schottky and Frenkel pairs, nearly all in halides, and a like calculation of neutral oxygen vacancies was 0.8 eV off."}, "notes": ["Charges from +2 to −2 were calculated, in a supercell of 48 atoms whose images lie 12.4 Å apart. There, at one mean-value k-point, away from Γ, VASP relaxed 39 defect structures with PBEsol, and then, with r²SCAN+rVV10, the best at each charge that the defect held. A relaxation stops, often at its first step in the second functional, once it is predicted to gain under 4 meV more in the first or 8 meV in the second, and that gain is counted. One that runs out of steps may have up to 50 meV left. The size correction (after Kumagai and Oba) uses a static permittivity of 22 to 60 by axis.", "Only the nearest neighbours are listed, so longer bonds may be left out.", "The remaining notes are on the crystal's structure and ground state.", "Without spin–orbit coupling, the gap in r²SCAN+rVV10 of a halide of Tl or Pb is typically about 10% too narrow.", "With spin–orbit coupling a gap in r²SCAN+rVV10 is usually too narrow, so it needn't be nearer the real one than the gap without."], "caution": "Some of these results are doubtful; see the notes after them.", "values": {"stable_charges": null, "transition_levels": null, "formation_energy_with_fermi_level_at_valence_band_top_eV": null, "formation_energy_with_fermi_level_in_mid_gap_eV": null}, "structure": {"cell": {"a": 8.664, "b": 4.443, "c": 10.485}, "sites": [["Pb", "4c", 0.1639, 0.25, 0.1546], ["I", "4c", 0.0004, 0.25, 0.6708], ["Br", "4c", 0.3428, 0.25, 0.4464]], "relaxed_in": "r²SCAN+rVV10", "starting_structure": "a calculated one from the Materials Project"}, "ground_state": {"method": "r²SCAN+rVV10", "program": "our DFT code", "energy_above_hull_meV_per_atom": 0, "magnetic_order": "none"}, "notes_on_the_results": {"notes": ["The band edges are HSE06's, by our DFT code, 3.3 eV apart. Aligned by the mean electrostatic potential, HSE06's valence-band top lies 0.30 eV below r²SCAN+rVV10's, and its conduction-band bottom 0.11 eV above r²SCAN+rVV10's, whose gap is 2.84 eV with the supercell's settings. These values leave out spin–orbit coupling, which narrows the ground state's gap by 0.75 eV. Unless it is said below, a deep level stays put while those edges move, so its depth changes by that edge's shift.", "The defect's levels aren't settled, since at a charge of +2 the whole cell rearranged. Started from the same rearrangement, the perfect supercell gains nothing that matters in PBEsol, so the rearrangement is the defect's own, and reaches too far for this cell.", "The study goes on without counting those runs of the defect, so none of the numbers below is settled. As the Fermi level rises through the gap, the defect's charge goes from 0 to −1, then −2. (0/−1) lies 0.51 eV above the valence-band top and 2.75 eV below the conduction-band bottom. (−1/−2) lies 0.59 eV above the valence-band top and 2.67 eV below the conduction-band bottom: its hole traps itself on and around one I (one with 2 Pb neighbours). That comes from the closed shell's own orbital, counted from the band edge, which avoids the self-interaction that spreads such a carrier. This level moves with that edge, so HSE06's shift is no part of its depth.", "At a charge of −2, its 4 nearest Br (at first 2.98 to 3.43 Å away) move by under 0.05 Å on average, and its 2 nearest I (at first 3.21 Å away) move about 0.05 Å outwards. At a charge of 0, one Br atom nearby moves 1.7 Å towards the site, and then has 1 Br at 2.68 Å and 1 I at 2.70 Å. At a charge of −1 the defect has the trapped hole. 51% of its orbital is on one I, with 38% on one Br nearby. The I's 2 bonds to Pb, of 3.18 to 3.31 Å, lengthen by between 0.18 and 0.21 Å. The I moves 0.31 Å relative to those neighbours. Of the atoms that hold it, one Br and one I close from 3.92 to 3.19 Å.", "Formation energy, not settled: 1.48 eV with the Fermi level in mid-gap (3.65 eV at the valence-band top and −1.78 eV at the conduction-band bottom), under the conditions of growth that favour the defect most, with a chemical potential, counted from the element at 0 K, of −0.09 eV for Pb, in equilibrium with I₂ gas at 1000 K and 1 bar and solid PbBr₂ from the Materials Project. Under the conditions that favour it least, it costs 0.09 eV more. Where the energy is below zero, the defect would form until it had moved the Fermi level.", "At a charge of −1 the defect can capture an electron from the conduction-band bottom, which frees 2.67 eV. Its luminescence isn't settled, since its levels aren't, so these numbers are only for information. The atoms then move, by 10.6 amu^½ Å in mass-weighted distance, and give 1.02 eV to phonons, so the emission peaks at 1.66 eV. Of that relaxation, 0.22 eV is the correction for the cell's size, mostly for the ions' polarisation beyond it. The motion and its forces are only those within the cell. By the forces that set off that motion, the phonons' mean energy is 12 meV, and so the Huang–Rhys factor is 82. That makes the band 0.26 eV wide at half its height in the cold, and 0.55 eV at 300 K. The two states' parabolas cross 0.67 eV up, which is the classical barrier to capture without light. Any error in HSE06's gap passes into these energies.", "At a charge of +2 at least one starting structure didn't settle, or rearranged the whole cell, and is left out. At a charge of 0 or above, the vacancy's holes can bond the anions around it in many ways. So further starting structures brought those anions together, or moved one towards the empty site. The most promising new structures, if any, were also relaxed in r²SCAN+rVV10, and count where it finds them clearly lower. A still lower one isn't ruled out. At a charge of +1, r²SCAN+rVV10's own state would be stable. It is left out, since this method can't put a further hole's energy on the same footing as the trapped first one's, so the defect may well turn positive.", "These further numbers aren't settled. A state at a charge of +2 isn't counted, since the whole cell rearranged. If it is counted, then by r²SCAN+rVV10's own states, at +2, +1, 0 and −2, without the trapped one, (+2/−2) lies 0.69 eV above the valence-band top."]}, "run_times": {"this_property": ["Our DFT code, r²SCAN single point, 2 runs (12 atoms): 7 s (45 k-points) and 16 s (108 k-points) on 4 vCPUs (AMD EPYC).", "Our DFT code, r²SCAN single point with band energies, 3 runs (12 atoms): from 15 s (45 k-points, bands at 64 k-points) to 43 s (72 k-points, bands at 4 k-points) on 4 vCPUs, summing to 81 s.", "Our DFT code, r²SCAN single point with band energies (12 atoms, 45 k-points, bands at 27 k-points): 3 s on one H100 GPU.", "Our DFT code, HSE06 single point with band energies (12 atoms, 45 k-points, bands at 7 k-points): 3.0 min on 16 vCPUs (Intel Xeon).", "Our DFT code, r²SCAN DFPT Γ-point phonons, permittivity and Born charges with their ground state (12 atoms, 45 k-points, 84-point k-mesh for the density and further k-points of its own for the field's response): 6 s on one H100 GPU.", "Our DFT code, r²SCAN DFPT Γ-point phonons with their ground state (12 atoms, 96 k-points): 46 s on 16 vCPUs (AMD EPYC).", "pydefect, finite-size charge corrections, 33 runs: 2 to 3 s each on 4 vCPUs, summing to 69 s.", "Its runs, timed or not, include those on the perfect crystal, and any on an element, but not those behind its hull of competing phases."]}}